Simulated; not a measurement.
{"formula": "MgNi2Bi4", "space_group": "Cmcm", "property": "core-level shift in X-ray photoemission", "of": {"line": "Bi 4f", "reference": "bismuth, in space group 166"}, "method": {"name": "r²SCAN without spin–orbit coupling, with a core electron lifted to the Fermi level on one atom in a supercell of 70 atoms, and the valence electrons relaxed (ΔSCF). Our own script subtracts the reference crystal's result", "program": "VASP 6.6.1", "known_error": "In our tests on 43 lines of metals it missed the measured shifts by 0.3 eV on average, and Pd's and Pt's in intermetallics were about 0.6 too high."}, "notes": ["The sites of Bi are numbered as the structure lists them, and a value without a site is the mean over its atoms.", "A positive shift is a higher binding energy than the reference's. The initial-state part is from the level's depth in the ground state, and the screening part is positive where the hole is screened less well than in the reference. Satellites, vibrations and surfaces are left out.", "The level's depth is from the crystal's own cell, and the screening part from two runs of the supercell with the same settings, with the hole and without. There the hole's atom is a species of its own, and the others may have softer PAW files.", "The reference was calculated at its measured structure."], "caution": "Some of these results are doubtful; see the notes after them.", "values": {"binding_energy_from_the_fermi_level_eV": 156.81, "binding_energy_shift_eV": -0.19, "initial_state_part_eV": 0.07, "screening_part_eV": -0.26, "binding_energy_from_the_fermi_level_by_site_eV": {"Bi1": 156.81, "Bi2": 156.81}, "binding_energy_shift_by_site_eV": {"Bi1": -0.19, "Bi2": -0.19}, "initial_state_part_by_site_eV": {"Bi1": 0.08, "Bi2": 0.07}, "screening_part_by_site_eV": {"Bi1": -0.27, "Bi2": -0.26}, "counted_from": "the Fermi level", "reference_counted_from": "the Fermi level"}, "structure": {"cell": {"a": 3.997, "b": 13.25, "c": 12.659}, "sites": [["Mg", "4c", 0, 0.2032, 0.25], ["Ni", "4c", 0, 0.0106, 0.25], ["Ni", "4c", 0, 0.3957, 0.25], ["Bi", "8f", 0, 0.1581, 0.6191], ["Bi", "8f", 0, 0.4358, 0.6173]], "relaxed_in": "r²SCAN+rVV10", "starting_structure": "a calculated one from the Open Quantum Materials Database"}, "ground_state": {"method": "r²SCAN+rVV10", "program": "our DFT code", "energy_above_hull_meV_per_atom": 0, "magnetic_order": "none"}, "notes_on_the_results": {"notes": ["In the supercell of the reference, bismuth, the hole raises the Fermi level by 0.3 eV, so these energies may all be too low by up to that much."]}, "run_times": {"this_property": ["VASP, r²SCAN ground state with its core levels, 2 runs: 60 s (2 atoms, 15×15×15 k-mesh) and 13 min (14 atoms, 324 k-points) on 16 vCPUs (AMD EPYC).", "VASP, r²SCAN ΔSCF core-level binding energy from a ground state and a core-hole run, 3 runs: from 3.5 min (32 atoms, 3×3×3 k-mesh) to 23 min (70 atoms, 16 k-points) on 16 vCPUs, summing to 49 min.", "Together these used 17 vCPU-hours.", "Its runs, timed or not, include those on its reference."]}}